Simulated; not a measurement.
{"material": "BaAu2Sn2", "space_group": "P4/nmm (129)", "method": "Plane-wave PAW DFT in our DFT code, on a perfect, fully ordered crystal, which may really be disordered, or stable only at another pressure or temperature. The main method, r²SCAN, relaxed it at 0 K within its space group, and searched its primitive cell for a lower electronic or magnetic state. Its Fermi surface is in r²SCAN, PBEsol, LAK (the meta-GGA of Lebeda, Aschebrock and Kümmel), HSE06 and r²SCAN with spin–orbit coupling, all from that structure and any moments, with no further search. Spin–orbit coupling is left out unless it's named. The interpolated bands were cut into sheets at a row of energies, for a thermal mean at 295 K, and Chambers's formula was summed over the electrons' semiclassical orbits on them, without magnetic breakdown. Except in any section on phonons, the scattering isn't calculated. Every state is assumed to have either the same mean free path λ or the same relaxation time, whose size then cancels from the weak-field Hall coefficient. In r²SCAN, PBEsol, LAK, HSE06 and r²SCAN with spin–orbit coupling the sheets are the program's coarser ones, since the run with the usual ones failed. The Hall tensors for assumed scattering in r²SCAN, PBEsol, LAK, HSE06 and r²SCAN with spin–orbit coupling, at 295 K, and any bands' parts of them, come instead from further runs, in which our own code summed the weak-field limit of Chambers's formula over the sheets' triangles, with no orbits. Those sheets were cut at the usual accuracy, though in r²SCAN, PBEsol, LAK, HSE06 and r²SCAN with spin–orbit coupling without the program's optional refinement.", "definitions": "The Hall tensor R is that of E = (R B) × J, and is negative for electrons. Its mean is a third of its trace. The Hall density is 1/|eR|, from that mean, and counts the carriers only for a single round pocket. ρλ is the resistivity times an equal path, and its mean is that of the mean conductivity. The Hall mobility is the size of the mean R over the mean resistivity, so in an anisotropic metal it mixes directions. It's left out where the anisotropy is extreme, or puts it above the mobility for every choice of axes. The ballistic conductance is per area of the named plane. x lies along a, y in the plane of a and b, and z at right angles to both.", "tests": "Our tests, as shares of a Hall tensor's largest component (or of 0.5e-10 m³/C, if that is more), for assumed scattering: in the main method, finer meshes and sheets moved about 4,000 metals' tensors at 0 K by a median 0.3%, about one in 100 by over 10%, and the worst by 56%. Our own sum over the triangles stands in for the orbits where the usual sheets failed, where ρλ differs over tenfold between directions, or where the tensors at 0 and 295 K lie very far apart. In PBEsol, VASP with BoltzTraP2 repeated 131 cells of up to 8 atoms within a median 2.5% for equal paths and 5% for equal times, though a tenth were over about 20% off, and the worst 73%. The finer settings moved the mean transverse magnetoresistance at 100 T nm by a median 0.3% of itself and up to 20%, where it's over 0.001%. HSE06's k-mesh is twice as coarse as the others', and neither it nor the phonons' meshes were tested.", "lab_check": "Our Hall coefficients missed their lab check, which was fixed beforehand for equal paths. In 15 nonmagnetic compounds at room temperature, two of them silicides and none an aluminide, the main method's differed from the measured ones by a median 59%, with one sign wrong, and 5 of 14 elements' signs were wrong too. For equal times the compounds' differed by 57%, with no sign wrong. With the phonons' own scattering they differed by 39%, with no sign wrong, in the 14 that gave a value. Most of the measurements are of films or were read off figures, and three doubtful ones were left out. Other studies of three of our worst misses, which we looked for only afterwards, differ from those used by up to tenfold and lie nearer to ours, so these figures may overstate our errors up to twofold.", "doubts": ["Some of these results are doubtful; see the notes after them."], "with_the_phonons'_scattering": "Its phonons weren't calculated, so its stability is unchecked too.", "Hall_coefficient_at_295_K_for_assumed_scattering_1e-10_m3_C": {"r²SCAN": {"equal_mean_free_paths": {"field along a": 4.3, "field along c": -1.63, "mean": 2.33}, "equal_relaxation_times": {"field along a": 5.7, "field along c": -2.0, "mean": 3.13}}, "PBEsol": {"equal_mean_free_paths": {"field along a": 4.49, "field along c": -1.7, "mean": 2.43}, "equal_relaxation_times": {"field along a": 5.92, "field along c": -1.97, "mean": 3.29}}, "LAK": {"equal_mean_free_paths": {"field along a": 3.84, "field along c": -1.49, "mean": 2.07}, "equal_relaxation_times": {"field along a": 5.14, "field along c": -2.04, "mean": 2.75}}, "HSE06": {"equal_mean_free_paths": {"field along a": 4.03, "field along c": -1.76, "mean": 2.1}, "equal_relaxation_times": {"field along a": 5.7, "field along c": -1.44, "mean": 3.31}}, "r²SCAN with spin–orbit coupling": {"equal_mean_free_paths": {"field along a": 4.85, "field along c": -2.18, "mean": 2.51}, "equal_relaxation_times": {"field along a": 5.08, "field along c": -2.56, "mean": 2.54}}}, "its_mean_for_equal_paths": {"sign": "All 5 methods with a value have it positive, though they share that assumption.", "range_across_methods_1e-10_m3_C": 0.44, "as_percent_of_their_mean_size": 19.0}, "from_that_mean": {"r²SCAN": {"sign": "as of holes", "Hall_density_1e22_per_cm3": 2.68, "Hall_density_per_atom": 0.706, "Hall_mobility_for_each_nm_of_path_cm2_V_s": 1.45}, "PBEsol": {"sign": "as of holes", "Hall_density_1e22_per_cm3": 2.57, "Hall_density_per_atom": 0.677, "Hall_mobility_for_each_nm_of_path_cm2_V_s": 1.52}, "LAK": {"sign": "as of holes", "Hall_density_1e22_per_cm3": 3.02, "Hall_density_per_atom": 0.795, "Hall_mobility_for_each_nm_of_path_cm2_V_s": 1.3}, "HSE06": {"sign": "as of holes", "Hall_density_1e22_per_cm3": 2.98, "Hall_density_per_atom": 0.783, "Hall_mobility_for_each_nm_of_path_cm2_V_s": 1.31}, "r²SCAN with spin–orbit coupling": {"sign": "as of holes", "Hall_density_1e22_per_cm3": 2.49, "Hall_density_per_atom": 0.656, "Hall_mobility_for_each_nm_of_path_cm2_V_s": 1.5}}, "by_band_in_r²SCAN_for_equal_paths": {"about": "The bands near the Fermi level, upwards in energy, but for those with next to no part. Two that a screw axis sticks together on a face of the zone count as one.", "bands": [{"percent_of_the_conductivity": 2.0, "part_of_the_mean_Hall_coefficient_1e-10_m3_C": 1.03}, {"percent_of_the_conductivity": 66.4, "part_of_the_mean_Hall_coefficient_1e-10_m3_C": 1.99}, {"percent_of_the_conductivity": 31.6, "part_of_the_mean_Hall_coefficient_1e-10_m3_C": -0.69}]}, "magnetoresistance": {"about": "The rise of the resistivity in a field, in % and to no finer than 0.001, for equal paths. It depends only on the field times the path. A mean is over fields and currents along x, y and z. These values have no lab check.", "transverse_mean": {"r²SCAN": {"100 T nm": 3.3, "1000 T nm": 66.0}, "PBEsol": {"100 T nm": 3.3, "1000 T nm": 70.0}, "LAK": {"100 T nm": 3.2, "1000 T nm": 65.0}, "HSE06": {"100 T nm": 3.3, "1000 T nm": 65.0}, "r²SCAN with spin–orbit coupling": {"100 T nm": 2.9, "1000 T nm": 64.0}}, "longitudinal_mean": {"r²SCAN": {"100 T nm": 1.5, "1000 T nm": 19.0}, "PBEsol": {"100 T nm": 1.5, "1000 T nm": 19.0}, "LAK": {"100 T nm": 1.5, "1000 T nm": 19.0}, "HSE06": {"100 T nm": 1.6, "1000 T nm": 20.0}, "r²SCAN with spin–orbit coupling": {"100 T nm": 1.3, "1000 T nm": 17.0}}, "in_r²SCAN_at_100_T_nm": {"field along x": {"current along x": 1.3, "current along y": 1.8, "current along z": 5.1}, "field along y": {"current along x": 1.8, "current along y": 1.3, "current along z": 5.1}, "field along z": {"current along x": 2.9, "current along y": 2.9, "current along z": 1.9}}}, "Fermi_surface": {"r²SCAN": {"rho_lambda_1e-16_ohm_m2": {"along a": 12.8, "along c": 31.9, "mean": 16.0}, "mean_speed_1e5_m_s": 8.02, "ballistic_conductance_1e15_S_m2": {"(001)": 0.283, "(100)": 0.54, "(110)": 0.524, "(101)": 0.52, "(111)": 0.512}}, "PBEsol": {"rho_lambda_1e-16_ohm_m2": {"along a": 12.8, "along c": 31.5, "mean": 15.9}, "mean_speed_1e5_m_s": 7.54, "ballistic_conductance_1e15_S_m2": {"(001)": 0.285, "(100)": 0.542, "(110)": 0.526, "(101)": 0.522, "(111)": 0.515}}, "LAK": {"rho_lambda_1e-16_ohm_m2": {"along a": 12.8, "along c": 31.4, "mean": 15.9}, "mean_speed_1e5_m_s": 8.22, "ballistic_conductance_1e15_S_m2": {"(001)": 0.284, "(100)": 0.542, "(110)": 0.525, "(101)": 0.522, "(111)": 0.513}}, "HSE06": {"rho_lambda_1e-16_ohm_m2": {"along a": 12.9, "along c": 30.9, "mean": 16.0}, "mean_speed_1e5_m_s": 8.81, "ballistic_conductance_1e15_S_m2": {"(001)": 0.291, "(100)": 0.538, "(110)": 0.522, "(101)": 0.519, "(111)": 0.511}}, "r²SCAN with spin–orbit coupling": {"rho_lambda_1e-16_ohm_m2": {"along a": 13.2, "along c": 35.2, "mean": 16.7}, "mean_speed_1e5_m_s": 7.55, "ballistic_conductance_1e15_S_m2": {"(001)": 0.262, "(100)": 0.519, "(110)": 0.506, "(101)": 0.499, "(111)": 0.494}}}, "at_0_K": {"Hall_coefficient_1e-10_m3_C": {"r²SCAN": {"equal_mean_free_paths": {"field along a": 4.14, "field along c": -1.47, "mean": 2.27}, "equal_relaxation_times": {"field along a": 5.75, "field along c": -1.91, "mean": 3.2}}}, "largest_change_of_a_component_with_finer_meshes_and_sheets_in_r²SCAN": {"equal_mean_free_paths": {"1e-10_m3_C": 0.006, "percent_of_the_largest_component": 0.2}, "equal_relaxation_times": {"1e-10_m3_C": 0.008, "percent_of_the_largest_component": 0.1}}}, "copper_calculated_likewise": {"Hall_coefficient_at_295_K_1e-10_m3_C": {"with_the_phonons'_scattering": {"r²SCAN": -0.399, "PBEsol": -0.389, "RPBE": -0.477}, "equal_mean_free_paths": {"r²SCAN": -0.357, "PBEsol": -0.358, "LAK": -0.35, "HSE06": -0.375}, "equal_relaxation_times": {"r²SCAN": -0.452, "PBEsol": -0.453, "LAK": -0.444, "HSE06": -0.472}}, "transverse_magnetoresistance_at_100_T_nm_percent": {"r²SCAN": 0.027, "PBEsol": 0.027, "LAK": 0.027, "HSE06": 0.028}}, "structure_in_r²SCAN": {"conventional_cell": {"lengths_A": [4.8459, 4.8459, 11.2081], "angles_deg": [90.0, 90.0, 90.0]}, "primitive_vectors_A": [[4.8459, 0.0, 0.0], [0.0, 4.8459, 0.0], [0.0, 0.0, 11.2081]], "fractional_sites": [["Ba", 0.5, 0.0, 0.2424], ["Ba", 0.0, 0.5, 0.7576], ["Au", 0.0, 0.0, 0.0], ["Au", 0.5, 0.5, 0.0], ["Au", 0.5, 0.0, 0.6302], ["Au", 0.0, 0.5, 0.3698], ["Sn", 0.0, 0.0, 0.5], ["Sn", 0.5, 0.5, 0.5], ["Sn", 0.5, 0.0, 0.8756], ["Sn", 0.0, 0.5, 0.1244]]}, "notes_on_the_results": {"doubts": ["In HSE06 the program warned of a possible lower state, with a gap or unpaired spins, though true metals can get that warning too. None was searched for.", "In r²SCAN its ρλ differs 2.5-fold between directions, so a polycrystal's Hall coefficient can lie far from this mean."]}, "run_times": ["r²SCAN relaxation of the crystal, with a search for lower electronic states, in our DFT code (10 atoms): 67 s on 32 vCPUs (AMD EPYC).", "r²SCAN Fermi sheets at 295 K, with their orbits in a magnetic field, in our DFT code, in which at least one calculation stopped for want of memory: 28 s on 16 vCPUs (AMD EPYC).", "r²SCAN Fermi sheets at 295 K, with their orbits in a magnetic field, in our DFT code (10 atoms): 125 s on 16 vCPUs (Intel Xeon).", "r²SCAN Fermi sheets at 0 K, with their orbits in a magnetic field, in our DFT code, 2 runs (10 atoms): 24 to 89 s each on 16 vCPUs (AMD EPYC, Intel Xeon).", "PBEsol Fermi sheets at 295 K, with their orbits in a magnetic field, in our DFT code, in which at least one calculation stopped for want of memory: 52 s on 16 vCPUs (Intel Xeon).", "PBEsol Fermi sheets at 295 K, with their orbits in a magnetic field, in our DFT code (10 atoms): 202 s on 16 vCPUs (Intel Xeon).", "LAK Fermi sheets at 295 K, with their orbits in a magnetic field, in our DFT code, in which at least one calculation stopped for want of memory: 52 s on 16 vCPUs (AMD EPYC).", "LAK Fermi sheets at 295 K, with their orbits in a magnetic field, in our DFT code (10 atoms): 88 s on 16 vCPUs (Intel Xeon).", "HSE06 Fermi sheets at 295 K, with their orbits in a magnetic field, in our DFT code, in which at least one calculation stopped for want of memory: 94 s on 16 vCPUs (AMD EPYC).", "HSE06 Fermi sheets at 295 K, with their orbits in a magnetic field, in our DFT code (10 atoms): 86 s on 16 vCPUs (Intel Xeon).", "r²SCAN with spin–orbit coupling Fermi sheets at 295 K, with their orbits in a magnetic field, in our DFT code, in which at least one calculation stopped for want of memory: 317 s on 16 vCPUs (Intel Xeon).", "r²SCAN with spin–orbit coupling Fermi sheets at 295 K, with their orbits in a magnetic field, in our DFT code (10 atoms): 330 s on 16 vCPUs (Intel Xeon).", "r²SCAN Fermi sheets at 295 K, for the sum over their triangles, in our DFT code (10 atoms): 41 s on 16 vCPUs (AMD EPYC).", "PBEsol Fermi sheets at 295 K, for the sum over their triangles, in our DFT code (10 atoms): 36 s on 16 vCPUs (AMD EPYC).", "LAK Fermi sheets at 295 K, for the sum over their triangles, in our DFT code (10 atoms): 70 s on 16 vCPUs (Intel Xeon).", "HSE06 Fermi sheets at 295 K, for the sum over their triangles, in our DFT code (10 atoms): 113 s on 16 vCPUs (Intel Xeon).", "r²SCAN with spin–orbit coupling Fermi sheets at 295 K, for the sum over their triangles, in our DFT code (10 atoms): 206 s on 16 vCPUs (Intel Xeon)."]}